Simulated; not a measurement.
{"formula": "Ta4AlC3", "space_group": "P6_3/mmc", "property": "the elastic constants, and the bulk, shear and Young's moduli, in a hybrid", "method": {"name": "small strains in a hybrid, starting from the crystal as relaxed in r²SCANh", "program": "dft", "run_in": "r²SCANh", "as_run": ["The DFT code strained the relaxed crystal in r²SCANh. Its stresses are corrected for a coarse k-mesh by runs of r²SCAN. r²SCAN has next to no gap there, so that correction is rough. With unscreened exchange a metal's shear constants may be further off."], "in_general": "The crystal is strained slightly along each independent direction, in the hybrid that relaxed it and its own magnetic order. Each cell's atoms are relaxed on a coarse k-mesh, and r²SCAN's change of stress on a fine one corrects for that, except in a magnetic or correlated insulator, or where a strain nearly closes r²SCAN's gap. The moduli are Hill's means at 0 K. The DFT code relaxes the crystal and each strained cell's atoms, and gives the stresses. Our own scripts combine them and fit the constants.", "caveats": ["Two forms have this group. This is α, of the Ti₄AlN₃ type, and β is calculated apart."]}, "caution": "Some of these results are doubtful; see the notes after them.", "structure": {"cell": {"a": 3.121, "c": 24.11}, "sites": [["Ta", "4e", 0, 0, 0.1573], ["Ta", "4f", "1/3", "2/3", 0.0553], ["Al", "2c", "1/3", "2/3", 0.25], ["C", "2a", 0, 0, 0], ["C", "4f", "1/3", "2/3", 0.6078]], "relaxed_in": "r²SCANh", "starting_structure": "a measured one from the Crystallography Open Database"}, "values": {"bulk_modulus_in_GPa": 255, "shear_modulus_in_GPa": 162, "Young's_modulus_in_GPa": 401}, "notes_on_the_results": {"notes": ["The DFT code strained the relaxed crystal in r²SCANh. Its stresses are corrected for a coarse k-mesh by runs of r²SCAN. r²SCAN has next to no gap there, so that correction is rough. With unscreened exchange a metal's shear constants may be further off.", "Elastic constants in GPa (atoms relaxed under strains of about 2%, x along a and y in the plane of a and b): C₁₁ = 472, C₁₂ = 165, C₁₃ = 158, C₃₃ = 398, C₄₄ = 189.", "A polycrystal, by Hill's mean: bulk modulus 255 GPa, shear modulus 162 GPa, Young's modulus 401 GPa, Poisson's ratio 0.24.", "A strain moves atoms by up to 0.06 Å, so a constant may depend on the strain's size.", "With 162 k-points on the coarse mesh in place of 64, the bulk and shear moduli are 255 and 161 GPa, and single strains' stiffnesses move by up to 2%.", "Held at the hybrid's lattice and not its own, and with its atoms relaxed, r²SCAN gives a bulk modulus of 254 GPa and a shear modulus of 163 GPa."], "on_the_method": {"caveats": ["With 162 k-points on the coarse mesh in place of 64, the bulk and shear moduli are 255 and 161 GPa, and single strains' stiffnesses move by up to 2%."]}}, "run_times": {"this_calculation": ["r²SCAN relaxation in a fixed cell for the elastic constants, 5 runs (16 atoms, 972 k-points): from 12 s (4 steps) to 2.4 min (5 steps) on 16 vCPUs, summing to 6.2 min.", "r²SCANh relaxation in a fixed cell for the elastic constants, 4 runs (16 atoms, 64 k-points): from 82 s to 6.0 min (both of those: 5 steps) on 16 vCPUs, summing to 14 min.", "r²SCAN single point for the elastic constants, 8 runs (16 atoms): from 6 s (64 k-points) to 14 s (162 k-points) on 4 vCPUs, summing to 72 s.", "r²SCAN single point for the elastic constants, 4 runs (16 atoms, 972 k-points): 4 to 17 s each on 16 vCPUs, summing to 41 s.", "r²SCANh single point for the elastic constants, 4 runs (16 atoms, 162 k-points): 90 s to 4.4 min each on 16 vCPUs (AMD EPYC), summing to 11 min.", "Together these used 8.7 vCPU-hours."]}}